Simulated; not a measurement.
{"formula": "Ba5Sb", "space_group": "P4/mmm", "property": "magnetic ground state among collinear orders", "method": {"name": "r²SCAN", "program": "dft", "known_error": "On metals with no moment on V to Ni or in an f shell in our tests, it told rightly whether a magnet has a net moment or is an antiferromagnet in 4 of 7, gave moments to 7 of 18 that have no magnetic order, and made weak magnets' moments several times too large. Its competing phases and elements may have used any of our builds. Put on one zero, their energies agreed within 0.13 meV per atom in nine of ten, but about one magnetic run in fifty ended in another state."}, "notes": ["The moments are spins alone, and a site's is that within a sphere whose radius is about 0.4 of its atom's shortest bond.", "A label such as Ba1 counts that element's sites, in the structure's order.", "The values leave out spin–orbit coupling."], "caution": "Some of these results are doubtful; see the notes after them.", "values": {"magnetic_order": "antiferromagnetic", "kind_of_order_is_decided_in_this_method": true, "net_moment_μB_per_formula_unit": 0.0, "site_moments_μB": {"Ba1": [0.06, -0.06], "Ba2": [0.04, -0.04], "Ba3": [0.1, -0.1]}, "list_of_orders": [{"order": "the ground state's order", "energy_meV_per_magnetic_atom": -4.8}, {"order": "an opposed order", "energy_meV_per_magnetic_atom": -0.9}, {"order": "parallel spins", "energy_meV_per_magnetic_atom": 0}]}, "structure": {"cell": {"a": 4.376, "c": 18.459}, "sites": [["Ba", "1a", 0, 0, 0], ["Ba", "2g", 0, 0, 0.4038], ["Ba", "2h", 0.5, 0.5, 0.1933], ["Sb", "1d", 0.5, 0.5, 0.5]], "relaxed_in": "r²SCAN", "starting_structure": "a calculated one from the Alexandria database"}, "ground_state": {"method": "r²SCAN", "program": "dft", "energy_above_hull_meV_per_atom": null}, "notes_on_the_results": {"notes": ["By their coarse meshes of k-points, the list's energies can be several meV off.", "Spins are parallel out to 11.29 Å, and opposed in all of the Ba3–Ba3 pairs at 11.32 Å and in none of the Ba1–Ba3 pairs at 11.71 Å. Each spin is spread over several atoms or lies between them. The spin density's absolute value adds up to 2.60 μB per formula unit, and the moments within atomic spheres, without their signs, to 0.33. The state that counts as parallel spins has a net moment of 1.05 μB per formula unit, though part of that state's own spin density is opposed, so that its absolute value adds up to 2.62. DFT often gives a metal weak moments that the real one lacks, so this one's may not be real.", "This is the lowest state found from 17 collinear starts. The list's distances and energies, per magnetic atom, are from rougher runs with fewer k-points, on the structure relaxed from parallel spins. With the two compared states relaxed and with the full k-points, this state lies 4.6 meV per magnetic atom below parallel spins. Most of the moment lies outside the spheres of the atoms that count as magnetic, so these energies aren't couplings between those atoms' spins. The list leaves out the starts that lost their opposed spins, or that were compared only on other k-points, and some higher states. The atoms that count as magnetic here are 3/5 of the Ba."]}}